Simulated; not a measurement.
{"material": "amorphous Si₆₀Ca₃₀Al₁₀ oxide", "nominal_atomic_percent": {"Al": 3.77, "Ca": 11.32, "O": 62.26, "Si": 22.64}, "how_its_cells_were_made": "The learned potential PET-MAD-S 1.6 cooled 6 melts of about 101 atoms (starting temperature 3800 to 4200 K) at 84 to 93 K/ps, with its pressure corrected to DFT's, to 45% of their starting temperature, and then to 300 K in a few ps. VASP, in r²SCAN+rVV10 without spin, then relaxed each glass's atoms and volume at 0 K. Springs kept the hot anions from pairing. So fast a quench leaves more disorder than a real glass has, and the composition may really crystallise or unmix.", "cell": "Number 2 of 5. One cell's values scatter about the glass's.", "atoms_in_the_cell": {"Al": 4, "Ca": 11, "O": 63, "Si": 23}, "structure": {"method": "A learned potential's quench, last relaxed in r²SCAN+rVV10 by our DFT code.", "cubic_cell_side_angstrom": 11.231, "positions_angstrom": {"Al": [[1.83, 7.5, 3.7], [6.2, 7.29, 3.87], [1.87, 8.56, 8.22], [8.44, 8.22, 10.08]], "Ca": [[0.37, 8.68, 10.84], [9.07, 7.89, 4.61], [3.02, 2.89, 7.23], [3.7, 10.35, 9.99], [9.34, 0.55, 5.63], [0.03, 2.91, 9.25], [8.29, 4.94, 2.68], [5.75, 1.58, 9.94], [6.77, 7.14, 7.67], [2.01, 11.04, 2.92], [3.0, 5.95, 9.23]], "O": [[2.93, 7.68, 7.16], [2.35, 7.79, 2.06], [7.49, 8.38, 0.3], [9.42, 5.53, 4.39], [5.15, 5.63, 8.89], [2.87, 5.08, 7.04], [6.29, 5.06, 0.66], [8.74, 5.03, 0.25], [1.11, 1.7, 7.68], [5.4, 10.92, 8.65], [10.86, 10.35, 3.78], [1.35, 2.86, 0.3], [4.7, 4.38, 2.59], [0.59, 11.12, 5.88], [6.54, 8.39, 5.22], [9.29, 9.3, 1.99], [4.27, 10.78, 2.58], [5.8, 10.98, 4.75], [6.72, 5.66, 4.39], [10.22, 1.18, 10.15], [5.07, 2.94, 8.21], [8.96, 7.47, 7.04], [4.03, 3.63, 0.17], [7.66, 7.46, 2.81], [7.25, 8.95, 8.88], [0.13, 5.29, 0.38], [7.27, 10.52, 6.78], [5.46, 11.2, 0.22], [2.74, 6.46, 4.72], [0.24, 7.89, 8.3], [9.92, 7.23, 10.63], [6.72, 4.72, 7.02], [5.09, 1.89, 3.35], [4.94, 6.34, 6.04], [6.61, 9.78, 2.25], [7.93, 0.3, 9.06], [2.31, 3.75, 9.37], [9.97, 0.72, 2.0], [0.54, 10.12, 1.36], [0.73, 1.99, 3.32], [0.22, 6.83, 3.79], [9.6, 9.71, 10.01], [1.69, 10.32, 8.16], [5.15, 3.73, 5.18], [10.37, 3.36, 1.85], [1.54, 4.35, 2.38], [2.91, 3.21, 4.26], [4.42, 8.91, 0.79], [6.99, 3.93, 9.64], [3.29, 1.38, 10.3], [7.59, 6.52, 9.72], [8.36, 10.12, 4.56], [10.25, 4.85, 9.26], [1.8, 9.15, 4.39], [0.52, 4.21, 4.79], [4.83, 7.4, 2.88], [10.3, 11.18, 7.86], [3.21, 0.56, 4.68], [2.44, 8.31, 9.84], [9.36, 2.21, 4.11], [10.84, 8.71, 5.9], [11.17, 6.17, 6.33], [3.94, 6.21, 0.69]], "Si": [[6.94, 9.98, 5.27], [4.71, 4.81, 1.02], [10.96, 5.65, 4.8], [10.32, 2.04, 2.87], [3.26, 6.38, 6.22], [1.43, 3.45, 3.73], [5.88, 4.28, 8.42], [4.45, 3.3, 3.78], [6.89, 10.44, 8.38], [10.43, 10.42, 2.18], [10.55, 7.48, 7.06], [4.59, 0.43, 3.96], [5.28, 10.2, 1.41], [9.54, 11.22, 9.4], [2.77, 2.84, 10.61], [0.48, 9.74, 5.04], [0.53, 3.97, 1.18], [0.69, 0.18, 7.51], [7.34, 5.22, 10.61], [3.88, 7.59, 1.61], [7.77, 8.75, 1.78], [5.9, 5.07, 5.65], [10.06, 5.63, 10.61]]}}, "density": {"method": "The volume that VASP's r²SCAN+rVV10 gave after the learned potential's quench.", "known_error": "It was 4% from the measured density (root mean square) in 45 oxide glasses and dense films.", "g_per_cm3": 2.58}, "thermal_conductivity": {"method": "Calculated by the harmonic theory of Allen and Feldman, in r²SCAN+rVV10 without spin, by our plane-wave PAW DFT code. That relaxed the cell's atoms again at its volume, to 0.003 eV/Å, and found its force constants by perturbation theory, at 500 eV and Γ. They were interpolated to 4×4×4 wavevectors, with the long-ranged forces of the Born charges. A mode's diffusivity sums its couplings to the others by the heat flux, and we gave that sum's delta function a Gaussian's standard deviation of 1.3 meV, which is four spacings of the lower half of the modes. The modes have Bose–Einstein statistics, and the structure is frozen at every temperature. Anharmonicity, the long free paths of sound waves, any electrons' heat and a film's interfaces are left out.", "known_error": "It usually reads low, and it failed its check on films. For about 55 bulk oxide glasses at room temperature, it gave a median 0.8 of the measured value, and 0.65 to 1.1 for eight in ten. About a quarter of those were measured as diffusivities, which we multiplied by our own heat capacities. For 19 oxide and nitride films the median was 0.8 too, but that range was 0.5 to 1.6, and it predicted the changes between one laboratory's films no better than assuming none. In–Zn and In–Ga–Zn oxides read 0.45 to 0.75, and no oxide of Hf or Zr could be checked. Other temperatures are nearly unchecked, and the cold values can be much lower still, as Si₃N₄'s was at 100 K.", "at_300_k_w_per_m_k": 0.801, "along_x_y_and_z_at_300_k_w_per_m_k": [0.841, 0.8, 0.762], "by_temperature_w_per_m_k": {"100 K": 0.418, "150 K": 0.575, "200 K": 0.678, "250 K": 0.749, "300 K": 0.801, "400 K": 0.87, "500 K": 0.913, "600 K": 0.94}}, "dielectric_response": {"method": "Perturbation theory in r²SCAN+rVV10 by our DFT code, on a shifted 2×2×2 mesh, with the ions' part from the harmonic modes at Γ. One soft mode can dominate that part in a cell.", "known_error": "These weren't themselves checked against measurements. In 356 oxide cells both constants were a median 2% above those of a method in VASP, whose static constant erred by about 25% against measured oxides. That one was 1.6 to 1.8 times too high for five of nine films with much La or Zr, and only 0.4 to 0.6 of the four highest measured constants, those of Nb₂O₅, SrTa₂O₆, LaLuO₃ and a bismuth borate.", "electronic_dielectric_constant": 2.47, "static_dielectric_constant": 6.79, "mean_born_charges_e": {"Al": 2.67, "Ca": 2.34, "O": -1.71, "Si": 3.1}}, "notes_on_the_results": {"remarks": ["One melt gave no relaxation. The relaxation stalled."]}, "run_times": ["r²SCAN+rVV10 relaxation, perturbation theory with a field and Allen–Feldman sums in our DFT code (101 atoms): 497 s on 16 vCPUs (AMD EPYC)."]}